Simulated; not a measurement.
{"formula": "SrAu11Sn", "space_group": "C2/m", "property": "plasma frequency and Fermi velocity", "method": {"name": "r²SCAN", "program": "The DFT code and BoltzTraP2 26.3.1", "known_error": "In our tests on 28 metals, its plasma frequencies missed the measured ones by 13% in the median and were mostly too high, most of all in the magnets Fe and FeSn, at 1.7 and 2.6 times the measured."}, "notes": ["BoltzTraP2 interpolated the bands from 13210 irreducible k-points. The sums over the Fermi surface are at 300 K, without spin–orbit coupling. The plasma frequency is Drude's, unscreened. All electrons are taken to have one mean free path λ, which isn't calculated. Correlations that make electrons heavier are left out."], "values": {"plasma_frequency_eV": 4.86, "rms_fermi_velocity_1e5_m_per_s": 8.27, "resistivity_times_mean_free_path_1e-16_ohm_m2": 18.0, "lowest_plasma_frequency_eV": 4.33, "highest_plasma_frequency_eV": 5.32, "resistivity_times_mean_free_path_along_best_axis_1e-16_ohm_m2": 15.2, "resistivity_times_mean_free_path_along_worst_axis_1e-16_ohm_m2": 22.0}, "structure": {"cell": {"a": 5.564, "b": 12.971, "c": 7.499, "beta": 107.54}, "sites": [["Sr", "2a", 0, 0, 0], ["Au", "2c", 0, 0, 0.5], ["Au", "4e", 0.25, 0.25, 0], ["Au", "8j", 0.0832, 0.3925, 0.212], ["Au", "8j", 0.1305, 0.1825, 0.3457], ["Sn", "2d", 0, 0.5, 0.5]], "relaxed_in": "r²SCAN", "starting_structure": "a calculated one from the Alexandria database"}, "ground_state": {"method": "r²SCAN", "program": "dft", "energy_above_hull_meV_per_atom": 35, "magnetic_order": "none"}, "notes_on_the_results": {"notes": ["The plasma frequency is 5.32 eV at 3° from [10−1], 4.87 along b and 4.33 at 20° from [101], with a root mean square of 4.86. On their own k-mesh, these sums have 0.26 states per eV and atom at the Fermi level.", "The resistivity times λ is 15.2 × 10⁻¹⁶ Ω m² along [10−1], 18.2 along b and 22.0 at 18° from [101], with a harmonic mean of 18.0."]}, "run_times": {"this_property": ["r²SCAN single point with band energies, 35 runs (13 atoms, 192 k-points): from 10 s (bands at 97 k-points) to 90 s (bands at 777 k-points) on 16 vCPUs, summing to 24 min.", "BoltzTraP2, band interpolation and Boltzmann transport, 4 runs (13 atoms, 6 bands): from 5 s (97 irreducible k-points) to 17 s (1,821 irreducible k-points) on 4 vCPUs (Intel Xeon), summing to 38 s.", "BoltzTraP2, band interpolation and Boltzmann transport, 2 runs (13 atoms, 6 bands): 81 s (4,945 irreducible k-points) and 10 min (13,210 irreducible k-points) on 32 vCPUs (AMD EPYC).", "Together these used 13 vCPU-hours."]}}